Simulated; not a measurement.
{"formula": "Re3B", "space_group": "Cmcm", "property": "optical response and colour of a metal", "method": {"name": "r²SCAN", "program": "dft", "known_error": "In our tests on 21 metals, its reflectance near 633 nm missed the measured one by 4 percentage points in the median, but by 19 to 28 in copper, TiN and AuAl₂, and in an earlier test by 38 in VN."}, "notes": ["The spectrum is that of independent particles, without local fields or spin–orbit coupling. The free electrons' damping isn't calculated, but taken as 0.1 eV. The transitions between bands are smeared by 0.1 eV, and their lifetimes, which would smooth peaks and dips, are left out.", "A reflectance is a flat surface's at normal incidence, and the colour is that of its mirror reflection in daylight. They and ε are means over polarisations. The film is free-standing and has that mean ε, and the sunlight is AM1.5G. The sphere is far smaller than the wavelength, and a value for a range is a mean over photon energy.", "The lowest plasmon is taken as the first energy at which ε₁ rises through zero with an ε₂ under 2, or under 5 if that zero is sharp."], "values": {"unscreened_plasma_energy_of_free_electrons_eV": 5.19, "least_unscreened_plasma_energy_over_polarisations_eV": 4.0, "polarisation_of_plasmon_and_onset": "along a", "lowest_plasmon_eV": null, "interband_onset_eV": null, "reflectance_percent": {"450 nm": 55, "550 nm": 60, "633 nm": 60, "650 nm": 60}, "permittivity_at_633_nm": {"ε1": 2.6, "ε2": 33}, "interband_ε2": {"0.5 eV": 88, "0.75 eV": 62, "1 eV": 42, "1.25 eV": 36, "1.5 eV": 35, "2 eV": 32, "3 eV": 20, "5 eV": 17}, "colour_CIELAB": {"L*": 81, "a*": -1, "b*": 4, "C*": 4}, "sunlight_absorbed_by_an_opaque_piece_percent": 37, "daylight_through_a_10_nm_film_percent": 14, "width_of_hyperbolic_range_eV": 0.0, "absorption_of_a_small_sphere_in_water_um2_per_um3": {"400 to 700 nm": 10, "700 to 1350 nm": 3.7}, "mean_interband_ε2_from_800_to_2500_nm": 49}, "structure": {"cell": {"a": 2.897, "b": 9.341, "c": 7.279}, "sites": [["Re", "4c", 0, 0.0754, 0.25], ["Re", "8f", 0, 0.3665, 0.0646], ["B", "4c", 0, 0.7542, 0.25]], "relaxed_in": "r²SCAN", "starting_structure": "a measured one from the Crystallography Open Database"}, "ground_state": {"method": "r²SCAN", "program": "dft", "energy_above_hull_meV_per_atom": 0, "magnetic_order": "none"}, "notes_on_the_results": {"notes": ["The free electrons' plasma energy is 5.19 eV (6.0 along a, 4.0 along b and 5.4 along c). The plasmon is given for light polarised along a, where the crystal conducts best. That polarisation's ε₁ first rises through zero at 1.71 eV, but with an ε₂ of 30 that is too damped to count as a plasmon. That polarisation has no plasmon up to 24 eV.", "For light polarised along a, the ε₂ of the transitions between bands is already over 1 at 0.3 eV, the lowest energy that is looked at, so no onset is given.", "At 633 nm, depending on the polarisation, it reflects 58% along a, 62% along b and 61% along c, a contrast of 4 points.", "The absorption of a small sphere of it in water has no strong, clear peak between 0.5 and 5 eV, but rises to 31 μm² per μm³ by 5 eV. The sphere's plasmon needs ε₁ near −3.5 and a small ε₂.", "From 2.09 eV to 2.94 eV, ε₁ is negative for one polarisation and positive for another, and that is the widest of several such stretches. But to count as hyperbolic it has to be larger in size than ε₂ in both, and no such range is 0.05 eV wide. Within that stretch it comes nearest at 2.22 eV, where ε is 4.4 + 28i along a, −5.0 + 31i along b and −0.87 + 30i along c."]}, "run_times": {"this_property": ["r²SCAN single point with independent-particle optics (8 atoms, 600 k-points, 62 empty bands): 24 min on 4 vCPUs (AMD EPYC)."]}}